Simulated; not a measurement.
{"fragment": "Hf(CH3)2Cp", "formula": "HfC7H11", "abbreviations": {"Cp": "cyclopentadienyl, C5H5"}, "face": "HfSi(210)", "about": "Part of a network of reactions for the thermal atomic layer deposition of HfSi on itself. The slab was cut from the crystal at rev-vdW-DF2's lattice (a = 6.878, b = 3.778, c = 5.234 Å), and is 6.0 Å thick, with its lowest 42% of atoms held and Si outermost. In rev-vdW-DF2 it had the lowest surface energy of 39 endings of 9 low-index faces that aren't polar, each in its smallest cell, at chemical potentials midway between those of the film's equilibria with its two neighbouring solids. In rev-vdW-DF2's tests of this slab with Cl, CO and an adatom, a finer k-mesh than the energies' moved an energy of adsorption by up to 0.004 eV (0.2%), a wider cell (where the site was the same) by 0.009 eV (0.5%), and more held layers by 0.07 eV (4.1%), where the percentages are of those energies' mean size.", "method": "Plane-wave PAW DFT. rev-vdW-DF2 made the structures and vibrations, from starts that learned potentials proposed, and r²SCAN+rVV10, optB88-vdW and RPBE are single points on those structures. optB88-vdW is close kin to rev-vdW-DF2, so their agreement shows little, and RPBE has no dispersion, so it binds large fragments too weakly. A star marks what is adsorbed. Each fragment is alone in its cell on a clean face, where a film that grows is crowded and rough. Energies are electronic, with no zero-point energy unless they say so. The slab is Hf24Si24, with its lowest 20 atoms held, in a cell of 1.07 nm² by 25 Å, with a dipole correction. Its k-mesh is 2×2 shifted for structures and 3×3 for energies, which are extrapolated from a Gaussian smearing of 0.2 eV. Each energy had a search for lower electronic states. rev-vdW-DF2's also tested for a magnet, and the other methods have spin only where it found one. Free molecules and solids were relaxed in rev-vdW-DF2 too, in cells and meshes of their own, and each method has one cutoff for them and the slab. Atoms count as bonded within 1.22 times the sum of their covalent radii plus 0.1 Å, and hollows of different stacking aren't told apart. Wavenumbers are with the slab held still, so by the reduced mass the stretch of a bond to one of its atoms is too low, by up to about half where that atom is much the lighter.", "search": "The learned potential PET-MAD relaxed 112 starts, which were made by docking it at random sites. It then tried 96 changes to the lowest. Another learned potential relaxed 144 more starts. DFT relaxed 3 of the proposed structures.", "known_errors": ["Against 9 binding energies of H, O and small molecules on Ru, Rh and Ir, derived from measurements, the mean absolute error was 0.33 eV (29% of the mean size) in rev-vdW-DF2, 0.49 (43%) in r²SCAN+rVV10, 0.33 (29%) in optB88-vdW and 0.29 (25%) in RPBE. In rev-vdW-DF2, all of them were too strong. RPBE's error is mostly that of NH₃ and two alkanes, which it binds too weakly or not at all. In rev-vdW-DF2, 7 differences between them of over 0.2 eV (0.61 on average) were 25% off, and 100% had the right sign. So rev-vdW-DF2 missed our pass mark (0.2 eV and 25%, with differences under 50% off and 85% right in sign). Trends between faces are barely tested. No measured case had a halogen, a precursor or a large ligand, or was on Mo or a compound.", "In all 26 whole reactions that were checked against tabulated enthalpies (of metal halides, carbonyls and RuO₄), all four methods put the way from the gaseous precursor to the film too far uphill, by a mean 1.6 to 1.9 eV a molecule (47% to 57% of the mean size). Their spread doesn't show this error, and how it's shared among the steps is unknown.", "A random 75 early fragments were searched again, about three times as hard and from another seed. In rev-vdW-DF2 that found a state over 0.1 eV lower (3% of a mean formation energy) in 6 of them, by at most 0.8 eV. The larger ones among them had had about 50 to 65 starts on PET-MAD, where later ones have 112."], "first_starts_that_became_something_else_on_PET-MAD": {"Hf(CH3)(Cp)* + CH3*": 2, "HfH(cyclo[CCHCHCHCH])(CH3)2*": 1, "Hf(cyclo[CH2CHCHCHCHCH])(CH3)* + H*": 1}, "formation_energy_eV": {"reaction": "Hf(solid) + 7 CH4(g) → Hf(CH3)2(Cp)* + 8.5 H2(g)", "rev-vdW-DF2": 4.02, "r²SCAN+rVV10": 4.5, "optB88-vdW": 3.95, "RPBE": 6.35, "range": "2.40 eV, 51% of their mean size (0.55 eV without RPBE)", "signs": "agree"}, "in_rev-vdW-DF2": {"bonded": "Hf to 3 Hf and 2 Si; C to 1 Hf (×2); H to 1 Hf (×2)", "bonds_to_the_slab_Å": {"Hf1–Si(s)": [2.65, 2.78], "Hf1–Hf(s)": [3.27, 3.35, 3.56], "C2–Hf(s)": [2.44], "H3–Hf(s)": [2.2], "C6–Hf(s)": [2.8], "H8–Hf(s)": [2.23]}, "own_bonds_Å": {"Hf1–C2": 2.37, "Hf1–C6": 2.29, "Hf1–C10": 2.52, "Hf1–C12": 2.52, "C10–C12": 1.43, "Hf1–C14": 2.54, "C12–C14": 1.42, "Hf1–C16": 2.53, "C14–C16": 1.43, "Hf1–C18": 2.54, "C10–C18": 1.42, "C16–C18": 1.43}, "bader_charge_e": -0.01, "bader_charges_e": {"Hf1": 1.8, "C2": -0.59, "C6": -0.52, "C10": -0.14, "C12": -0.14, "C14": -0.13, "C16": -0.23, "C18": -0.14}, "work_function_eV": {"clean": 4.4, "with_it": 3.67}, "d_band_centre_of_the_bonded_atoms_when_clean_eV": 1.4, "largest_move_of_a_slab_atom_Å": 0.26, "wavenumbers_cm-1": "50 56 81 91 101 120 144 198 222 266 267 276 292 324 334 356 425 529 578 596 598 630 651 781 790 813 826 844 883 938 953 1003 1036 1052 1113 1228 1231 1245 1304 1318 1344 1355 1401 1409 1413 1416 2611 2701 2883 2890 2904 2952 3010 3122 3131 3142 3151", "poses_and_their_eV_above_it_on_the_structures_mesh": [["Hf to 3 Hf and 2 Si; C to 1 Hf (×2); H to 1 Hf (×2)", 0.0], ["Hf to 3 Hf and 2 Si; C to 1 Hf (×2); H to 1 Hf (×2)", 0.04]], "structure_Å": "Hf1 0.00 0.00 1.66; C2 -0.08 2.32 2.12; H3 -0.48 3.31 1.76; H4 0.85 2.59 2.64; H5 -0.84 2.06 2.89; C6 -2.25 -0.17 2.05; H7 -2.43 -1.16 2.52; H8 -3.12 -0.09 1.33; H9 -2.52 0.61 2.79; C10 1.11 0.10 3.92; H11 1.08 1.04 4.47; C12 0.14 -0.94 4.00; H13 -0.76 -0.93 4.61; C14 0.56 -1.99 3.14; H15 0.04 -2.92 2.96; C16 1.78 -1.59 2.52; H17 2.47 -2.26 1.98; C18 2.12 -0.30 3.02; H19 3.01 0.27 2.74; Si(s) 0.34 0.07 -0.97; Hf(s) -2.33 0.09 -0.74; Hf(s) -0.20 2.60 -0.30; Hf(s) 2.14 -1.97 -0.38; Si(s) -0.60 -2.10 -0.07"}, "run_times": ["a search for a fragment's poses with the learned potential PET-MAD (67 atoms): 537 s on 16 vCPUs (AMD EPYC).", "relaxations with a learned potential, and not DFT (67 atoms): 24 s on one shared H100.", "rev-vdW-DF2 relaxation of a slab, 4 runs (48 to 67 atoms): 69 to 460 s each on 16 vCPUs (AMD EPYC, Intel Xeon).", "rev-vdW-DF2 single point on a slab, with a search for lower electronic states, 3 runs (48 to 67 atoms): 46 to 250 s each on 16 vCPUs (AMD EPYC).", "r²SCAN+rVV10 single point on a slab, with a search for lower electronic states, 2 runs (48 to 67 atoms): 94 to 131 s each on 16 vCPUs (AMD EPYC).", "optB88-vdW single point on a slab, with a search for lower electronic states, 2 runs (48 to 67 atoms): 55 to 98 s each on 16 vCPUs (Intel Xeon).", "RPBE single point on a slab, with a search for lower electronic states, 2 runs (48 to 67 atoms): 33 to 41 s each on 16 vCPUs (AMD EPYC).", "rev-vdW-DF2 force constants of an adsorbate by finite differences in the DFT code, 4 runs (67 atoms): 464 to 967 s each on 16 vCPUs (AMD EPYC, Intel Xeon)."]}